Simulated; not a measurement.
{"formula": "K2HfBr5Cl", "space_group": "I4mm", "property": "relaxed structure and formation energy", "method": {"name": "r²SCAN+rVV10", "program": "dft"}, "notes": ["A learned potential took the relaxation's first steps, and DFT finished it. No distortion of lower symmetry was looked for, except any that an order of spins or orbitals brings, so the crystal may be unstable against one.", "The values with spin–orbit coupling rest on a further run, with no atom moved. All the others leave it out.", "The hull is built from a list of measured and predicted phases of these elements, in the same method. Most of those were relaxed by a learned potential and then loosely by DFT, which in a few left the potential's cell as it was.", "In our tests the cohesive energies of 22 transition metals missed by 0.4 eV per atom on average, and a compound carries its elements' errors in proportion.", "A label such as Br1 counts that element's sites, in the structure's order.", "The formation energy is relative to bcc K, hcp Hf, solid Br₂ and Cl₂ molecules.", "Our list of phases has no other structure of this formula, so none was compared.", "The gap of a halide in r²SCAN+rVV10 is typically 25 to 35% too narrow, by our tests.", "With spin–orbit coupling a gap in r²SCAN+rVV10 is usually too narrow, so it needn't be nearer the real one than the gap without."], "values": {"formation_energy_eV_per_atom": -1.892, "energy_above_hull_meV_per_atom": 18, "cohesive_energy_eV_per_atom": 3.81, "band_gap_eV": 3.45, "gap_is_direct": true, "least_direct_gap_eV": 3.45, "density_g_per_cm3": 4.1, "volume_Å3_per_atom": 31.16, "magnetic_order": "none", "formation_energy_with_spin_orbit_eV_per_atom": -1.889, "band_gap_with_spin_orbit_eV": 3.29, "least_direct_gap_with_spin_orbit_eV": 3.29, "dimensions_of_bonding": 3, "is_polar": true, "nearest_neighbours_Å": {"Hf–Cl": 2.43, "Hf–Br": 2.6, "K–Br": 3.65}, "neighbours": {"K": "10 Br (4 at 3.65, 4 at 3.66 and 2 at 3.71 Å) and 2 Cl at 3.71 Å [KBr₁₀Cl₂ cuboctahedron]", "Hf": "1 Cl at 2.43 Å and 5 Br (1 at 2.60 and 4 at 2.61 Å) [HfClBr₅ octahedron]", "Br1": "1 Hf at 2.60 Å and 4 K at 3.71 Å", "Br2": "1 Hf at 2.61 Å and 4 K (2 at 3.65 and 2 at 3.66 Å)", "Cl": "1 Hf at 2.43 Å and 4 K at 3.71 Å"}, "lowest_mixture_of_other_formulas": [{"formula": "K2HfBr6", "space_group": "P2_1/c", "share_of_atoms": 0.833, "formation_energy_eV_per_atom": -1.826, "structure_is_from": "Alexandria"}, {"formula": "K2HfCl6", "space_group": "P2_1/c", "share_of_atoms": 0.167, "formation_energy_eV_per_atom": -2.324, "structure_is_from": "Alexandria"}], "energy_above_that_mixture_meV_per_atom": 18}, "structure": {"cell": {"a": 7.416, "c": 10.2}, "sites": [["K", "4b", 0, 0.5, 0], ["Hf", "2a", 0, 0, 0.2524], ["Br", "2a", 0, 0, -0.0022], ["Br", "8c", 0.2485, 0.2485, 0.249], ["Cl", "2a", 0, 0, 0.4903]], "relaxed_in": "r²SCAN+rVV10", "before_relaxation": {"source": "a calculated one from the Alexandria database", "space_group": "I4mm", "cell": {"a": 7.638, "c": 10.549}, "sites": [["K", "4b", 0, 0.5, 0], ["Hf", "2a", 0, 0, 0.2494], ["Br", "2a", 0, 0, 0.0008], ["Br", "8c", 0.2432, 0.2432, 0.2467], ["Cl", "2a", 0, 0, 0.4802]]}}, "notes_on_the_results": {"notes": ["No moments survive from a start with parallel spins.", "The band gap is direct, at Γ."], "on_the_method": {"known_error": "On compounds with a large volume per atom in our tests, it missed measured formation enthalpies by 0.06 eV per atom and volumes by 1.7% on average. Its competing phases and elements may have used any of our builds. Put on one zero, their energies agreed within 0.13 meV per atom in nine of ten, but about one magnetic run in fifty ended in another state."}}, "run_times": {"relaxation_and_ground_state": ["The learned potential PET-MAD, first guess at the structure, which DFT may not use (9 atoms): 11 s on 4 vCPUs (Intel Xeon).", "r²SCAN+rVV10 single point, 3 runs (9 atoms): from 9 s (3×3×3 k-mesh) to 14 s (3×3×3 k-mesh, spin-polarised) on 4 vCPUs (Intel Xeon), summing to 35 s.", "r²SCAN+rVV10 relaxation (9 atoms, 3×3×3 k-mesh, 7 steps): 18 s on 4 vCPUs (Intel Xeon).", "r²SCAN+rVV10 single point with band energies, 2 runs (9 atoms, 45 k-points): 13 s (bands at 10 k-points) and 23 s (bands at 37 k-points) on 4 vCPUs (Intel Xeon).", "r²SCAN+rVV10+SOC single point with band energies, 2 runs (9 atoms, 3×3×3 k-mesh): 6 s (bands at 7 k-points) and 12 s (with a search for the band edges over many further k-points) on 16 vCPUs.", "Together these used 11 vCPU-minutes."]}}